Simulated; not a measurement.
{"formula": "HoHSe", "space_group": "P-6m2", "property": "band gap", "method": {"name": "HSE06, without phonons or spin–orbit coupling", "program": "our DFT code", "known_error": "In our tests on six semiconductors with 4f electrons in the core, HSE06's gap was narrower than the measured one, mostly an edge of absorption, by 0.35 eV on average and by up to 0.6."}, "notes": ["Real 4f levels can lie within the gap, and absorb light below it.", "The remaining notes are on the crystal's structure and ground state.", "Ho is calculated as trivalent, with its 4f electrons held in the core, so their moment and levels are left out. Its PAW file is pslibrary's, regenerated with an added f projector that was set by agreement with VASP."], "caution": "The crystal's structure or ground state is in some doubt; see the notes after the results.", "values": {"band_gap_eV": 2.24, "gap_type": "indirect", "valence_top_at": "A", "conduction_bottom_at": "Γ", "least_direct_gap_eV": 2.73, "least_direct_gap_at": "A"}, "structure": {"cell": {"a": 3.803, "c": 3.885}, "sites": [["Ho", "1a", 0, 0, 0], ["H", "1c", "1/3", "2/3", 0], ["Se", "1f", "2/3", "1/3", 0.5]], "relaxed_in": "r²SCAN", "starting_structure": "a calculated one from the Materials Project"}, "ground_state": {"method": "r²SCAN", "program": "our DFT code", "energy_above_hull_meV_per_atom": 0, "band_gap_eV": 2.02, "magnetic_order_without_4f_moments": "none"}, "notes_on_the_results": {"notes": ["The remaining notes are on the crystal's structure and ground state.", "Learned potentials relaxed some other structures of this formula and put them higher, and DFT didn't calculate them, so one may still be lower."]}, "run_times": {"this_property": ["Our DFT code, HSE06 single point with band energies (3 atoms, 6×6×6 k-mesh, bands at 1 k-point): 20 s on 16 vCPUs (AMD EPYC)."]}}